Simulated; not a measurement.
{"material": "amorphous Sc₀.₅Si₀.₅O₁.₂₇N₀.₃₂ on GaN", "family": "amorphous insulators on GaN and silicon carbide", "design": {"channel": "GaN", "host": "Sc", "guest": "Si", "share": 0.5, "nitrogen": 0.2}, "what": "one cell of amorphous Sc₀.₅Si₀.₅O₁.₂₇N₀.₃₂", "formula": "Sc22N14O56Si22", "method": "Quenched from the melt with the learned potential PET-MAD, which also gave the vibrations, and relaxed with its cell in r²SCAN (our DFT code). The gap with vibrations is from one snapshot, so its difference from the gap at rest is noisy. A gap is at Γ. It passes over one filled level for every 20 anions, and up to as many empty ones that are spread over fewer than ten atoms. The optical permittivity is from r²SCAN in VASP.", "check_against_measurements": {"summary": "Barriers for holes were compared with 18 photoemission values from three groups, mostly of simple oxides on GaN. A change of insulator within one group's values was 0.63 eV off, against 1.03 eV for predicting no change, but among the metal oxides alone it was hardly better than predicting no change. Barriers for electrons failed the same check (1.6 eV off, no better than no change), and oxynitrides, the interface's own dipole and the other properties are unchecked.", "properties": {"barrier for holes": {"bar": "missed, with an error in a change of 0.63 eV, where 0.5 was allowed and predicting no change gives 1.03", "least_change_taken_as_resolved": "0.65 eV"}}, "failed": {"barrier for electrons": "an error in a change of 1.63 eV, against a bar of 0.50 and 1.60 for predicting no change"}}, "known_limit": "Against 12 measured cases on GaN and SiC, ten of this method's conduction edges were within about 0.8 eV, as often high as low. MgO's was about 3 eV too low, and that of an oxide of Al and Ti 1.5 eV too high. So a change in the barrier for electrons between insulators was no better than predicting none.", "caveats": ["By our own rule, a cell is partly crystallised if its cations' strongest Bragg peak is over half a perfect crystal's. Glassy ones have 0.15 to 0.4 of it, and some lie between.", "The hybrid's gaps of these glasses can miss those of real films by about 2 eV either way. Silica's is 9.9 eV against a measured 8.9 (Afanas'ev and Stesmans, 2000), and MgO's barriers on GaN are 2.3 eV for holes and 0.1 for electrons, against a measured 1.2 and 2.8 (Supardan and colleagues, 2019)."], "quench_ps": 13.8, "partly_crystallised": false, "density_g_cm3": 3.028, "optical_permittivity_zz": 3.402, "gap_ev": {"r2scan": 4.002, "hse06": 4.963, "dielectric_dependent_pbe0": 6.13, "dielectric_dependent_pbe0_with_vibrations": 6.163}, "cations": {"Sc": {"anions_around": 5.545, "median_bond_angstrom": 2.128}, "Si": {"anions_around": 4.045, "median_bond_angstrom": 1.661}}, "largest_force_left_ev_angstrom": 0.027, "structure_from_learned_potential": {"lattice_angstrom": [[11.369, 0.0, 0.0], [0.0, 11.369, 0.0], [0.0, 0.0, 11.369]], "sites_fractional": [["O", 0.8335, 0.0952, 0.1546], ["Sc", 0.9254, 0.6506, 0.1298], ["N", 0.4128, 0.4288, 0.3039], ["O", 0.4652, 0.2017, 0.2808], ["Sc", 0.879, 0.4194, 0.9563], ["O", 0.4987, 0.3728, 0.0962], ["Si", 0.7588, 0.5322, 0.5753], ["Si", 0.9263, 0.1048, 0.7804], ["Si", 0.1529, 0.7142, 0.2006], ["O", 0.9078, 0.117, 0.5199], ["O", 0.7592, 0.7817, 0.8412], ["Sc", 0.5495, 0.5508, 0.7911], ["O", 0.9229, 0.318, 0.3226], ["Si", 0.5073, 0.3336, 0.2394], ["O", 0.4054, 0.6578, 0.4733], ["Si", 0.2355, 0.9649, 0.2395], ["Sc", 0.7058, 0.8486, 0.436], ["Si", 0.1734, 0.1024, 0.0476], ["N", 0.6649, 0.0334, 0.5111], ["Si", 0.1571, 0.6843, 0.7031], ["N", 0.8503, 0.9866, 0.7381], ["N", 0.5099, 0.3816, 0.8669], ["O", 0.0514, 0.4901, 0.4177], ["O", 0.8879, 0.5937, 0.5823], ["O", 0.4854, 0.714, 0.8355], ["Si", 0.2003, 0.1222, 0.7891], ["O", 0.4901, 0.4754, 0.6519], ["O", 0.5435, 0.1676, 0.6822], ["Si", 0.3263, 0.7032, 0.3675], ["N", 0.0667, 0.1205, 0.7199], ["O", 0.8316, 0.5352, 0.2317], ["Si", 0.7385, 0.5958, 0.323], ["O", 0.2263, 0.8335, 0.1747], ["N", 0.5955, 0.9313, 0.7335], ["O", 0.3049, 0.4173, 0.5291], ["O", 0.3474, 0.6541, 0.0123], ["O", 0.2612, 0.7775, 0.7131], ["Sc", 0.7108, 0.7227, 0.0026], ["Si", 0.1415, 0.901, 0.4371], ["O", 0.1037, 0.6615, 0.0748], ["O", 0.0216, 0.3399, 0.6151], ["Sc", 0.9304, 0.9317, 0.2325], ["Si", 0.5688, 0.0373, 0.629], ["O", 0.294, 0.0278, 0.7264], ["Sc", 0.4405, 0.3028, 0.6753], ["Sc", 0.9908, 0.6601, 0.4456], ["Si", 0.3138, 0.0475, 0.5838], ["N", 0.8437, 0.951, 0.3846], ["O", 0.0353, 0.8326, 0.5048], ["O", 0.1791, 0.0596, 0.9144], ["O", 0.128, 0.638, 0.5694], ["Sc", 0.3811, 0.2866, 0.9513], ["O", 0.6373, 0.6561, 0.2376], ["O", 0.6151, 0.5578, 0.974], ["Si", 0.9259, 0.1383, 0.0566], ["Sc", 0.0735, 0.1757, 0.5414], ["O", 0.1073, 0.3995, 0.207], ["O", 0.7444, 0.1864, 0.3594], ["N", 0.2338, 0.6193, 0.2808], ["Sc", 0.3618, 0.5466, 0.1765], ["Sc", 0.4349, 0.9983, 0.0486], ["O", 0.8595, 0.2319, 0.751], ["Sc", 0.4117, 0.8654, 0.7441], ["Sc", 0.7992, 0.278, 0.2084], ["N", 0.5446, 0.8001, 0.0677], ["O", 0.0608, 0.4473, 0.9783], ["O", 0.931, 0.2808, 0.071], ["O", 0.0444, 0.0703, 0.1023], ["O", 0.7217, 0.3574, 0.0219], ["O", 0.8567, 0.5977, 0.9672], ["Si", 0.7372, 0.8873, 0.7401], ["O", 0.46, 0.1417, 0.9766], ["Si", 0.5941, 0.414, 0.9875], ["Sc", 0.8724, 0.6457, 0.7745], ["N", 0.5859, 0.888, 0.3047], ["O", 0.1832, 0.2467, 0.0383], ["O", 0.3026, 0.1877, 0.5582], ["O", 0.9169, 0.1039, 0.9228], ["O", 0.1972, 0.555, 0.7632], ["Sc", 0.9124, 0.9346, 0.5787], ["O", 0.6458, 0.3561, 0.2694], ["Sc", 0.3332, 0.2906, 0.406], ["Sc", 0.5021, 0.0281, 0.3765], ["O", 0.1428, 0.2801, 0.4016], ["Sc", 0.1937, 0.579, 0.9398], ["N", 0.2793, 0.0511, 0.1283], ["Sc", 0.6736, 0.3248, 0.4503], ["O", 0.2452, 0.8056, 0.423], ["O", 0.8997, 0.454, 0.7831], ["N", 0.102, 0.9706, 0.3123], ["O", 0.8358, 0.7953, 0.1139], ["Si", 0.7888, 0.0788, 0.4394], ["O", 0.0238, 0.7365, 0.2666], ["O", 0.2813, 0.2441, 0.8002], ["Si", 0.1414, 0.378, 0.0728], ["O", 0.0331, 0.713, 0.7711], ["O", 0.2676, 0.4459, 0.0457], ["O", 0.8119, 0.7037, 0.3851], ["N", 0.4413, 0.9817, 0.5579], ["Si", 0.4394, 0.755, 0.9672], ["O", 0.3795, 0.8811, 0.9258], ["N", 0.6799, 0.5216, 0.4464], ["Sc", 0.151, 0.4659, 0.5789], ["O", 0.1847, 0.0054, 0.5287], ["O", 0.3438, 0.9839, 0.3299], ["Sc", 0.467, 0.4999, 0.4814], ["O", 0.7876, 0.3847, 0.5925], ["O", 0.4234, 0.717, 0.2556], ["O", 0.5103, 0.3102, 0.4932], ["Si", 0.0511, 0.3724, 0.3364], ["O", 0.7782, 0.8195, 0.6124], ["Si", 0.8968, 0.3501, 0.6845], ["Si", 0.5517, 0.7749, 0.2184], ["O", 0.7039, 0.5785, 0.6993]]}, "structure_after_r2scan": {"lattice_angstrom": [[10.907, -0.241, 0.163], [-0.241, 11.827, -0.146], [0.163, -0.146, 11.484]], "sites_fractional": [["O", 0.787, 0.1648, 0.1263], ["Sc", 0.9142, 0.6552, 0.1364], ["N", 0.4002, 0.4347, 0.3112], ["O", 0.4264, 0.2219, 0.2629], ["Sc", 0.8823, 0.4472, 0.9418], ["O", 0.4983, 0.3857, 0.0963], ["Si", 0.7573, 0.527, 0.5697], ["Si", 0.92, 0.1229, 0.7792], ["Si", 0.1515, 0.7195, 0.1994], ["O", 0.9314, 0.0701, 0.5226], ["O", 0.7557, 0.7912, 0.8373], ["Sc", 0.5439, 0.5553, 0.7951], ["O", 0.9174, 0.3276, 0.3181], ["Si", 0.4913, 0.344, 0.2357], ["O", 0.3848, 0.642, 0.4835], ["Si", 0.2538, 0.9555, 0.2261], ["Sc", 0.7519, 0.835, 0.4363], ["Si", 0.1549, 0.1058, 0.0477], ["N", 0.6753, 0.9992, 0.5084], ["Si", 0.1583, 0.704, 0.6948], ["N", 0.8615, 0.9919, 0.7611], ["N", 0.5159, 0.3806, 0.8661], ["O", 0.056, 0.4816, 0.4254], ["O", 0.8917, 0.5943, 0.571], ["O", 0.4901, 0.7186, 0.8524], ["Si", 0.1996, 0.1298, 0.7913], ["O", 0.4757, 0.4726, 0.6631], ["O", 0.5572, 0.1623, 0.6659], ["Si", 0.3201, 0.6967, 0.3786], ["N", 0.0668, 0.1243, 0.7158], ["O", 0.8332, 0.5156, 0.2268], ["Si", 0.7378, 0.5777, 0.322], ["O", 0.2367, 0.827, 0.1637], ["N", 0.5984, 0.9378, 0.7334], ["O", 0.2835, 0.407, 0.5349], ["O", 0.3431, 0.652, 0.0222], ["O", 0.2763, 0.7851, 0.7134], ["Sc", 0.7159, 0.7248, 0.9953], ["Si", 0.1487, 0.8932, 0.4336], ["O", 0.1027, 0.6476, 0.0845], ["O", 0.0152, 0.3339, 0.605], ["Sc", 0.9515, 0.923, 0.2174], ["Si", 0.5751, 0.0311, 0.6228], ["O", 0.2957, 0.0369, 0.7344], ["Sc", 0.4601, 0.301, 0.6942], ["Sc", 0.0134, 0.6532, 0.4277], ["Si", 0.3061, 0.0368, 0.5913], ["N", 0.8388, 0.9611, 0.3396], ["O", 0.026, 0.8238, 0.4816], ["O", 0.1591, 0.0714, 0.9124], ["O", 0.1391, 0.6467, 0.5645], ["Sc", 0.3741, 0.2922, 0.9625], ["O", 0.6393, 0.6216, 0.23], ["O", 0.6198, 0.5596, 0.9639], ["Si", 0.911, 0.1717, 0.0536], ["Sc", 0.0765, 0.1788, 0.5359], ["O", 0.1243, 0.4119, 0.2108], ["O", 0.7621, 0.185, 0.4091], ["N", 0.1983, 0.6351, 0.3051], ["Sc", 0.3152, 0.5259, 0.1956], ["Sc", 0.4359, 0.0205, 0.0698], ["O", 0.841, 0.2211, 0.7193], ["Sc", 0.4207, 0.8695, 0.7748], ["Sc", 0.7981, 0.3269, 0.1946], ["N", 0.5553, 0.7777, 0.0876], ["O", 0.0628, 0.4472, 0.9697], ["O", 0.9653, 0.3038, 0.0829], ["O", 0.0111, 0.0803, 0.0991], ["O", 0.7295, 0.3773, 0.0216], ["O", 0.8643, 0.6105, 0.9709], ["Si", 0.7431, 0.8974, 0.7445], ["O", 0.4508, 0.1538, 0.9864], ["Si", 0.5968, 0.4235, 0.9855], ["Sc", 0.8611, 0.6869, 0.7289], ["N", 0.5955, 0.8179, 0.345], ["O", 0.1822, 0.2443, 0.0462], ["O", 0.2741, 0.1608, 0.5427], ["O", 0.9168, 0.1669, 0.9148], ["O", 0.163, 0.588, 0.7726], ["Sc", 0.987, 0.9298, 0.6383], ["O", 0.6342, 0.3445, 0.2752], ["Sc", 0.3289, 0.2794, 0.4102], ["Sc", 0.5157, 0.9588, 0.3907], ["O", 0.1358, 0.2725, 0.3884], ["Sc", 0.1957, 0.5739, 0.9462], ["N", 0.2573, 0.0432, 0.1165], ["Sc", 0.6686, 0.315, 0.4491], ["O", 0.2766, 0.8236, 0.4167], ["O", 0.8954, 0.4436, 0.773], ["N", 0.1321, 0.9718, 0.318], ["O", 0.8386, 0.7983, 0.1088], ["Si", 0.804, 0.0619, 0.4424], ["O", 0.0184, 0.7577, 0.2534], ["O", 0.2878, 0.2468, 0.8015], ["Si", 0.1178, 0.3677, 0.0717], ["O", 0.0304, 0.7713, 0.7261], ["O", 0.2619, 0.4371, 0.04], ["O", 0.8266, 0.6839, 0.3694], ["N", 0.4381, 0.9795, 0.5586], ["Si", 0.4431, 0.7542, 0.9888], ["O", 0.3967, 0.882, 0.9544], ["N", 0.6761, 0.5136, 0.4457], ["Sc", 0.1381, 0.4751, 0.5863], ["O", 0.1746, 0.9677, 0.5558], ["O", 0.4019, 0.9682, 0.2552], ["Sc", 0.4527, 0.4928, 0.4914], ["O", 0.7761, 0.3877, 0.5908], ["O", 0.4145, 0.6844, 0.2612], ["O", 0.4958, 0.3106, 0.5014], ["Si", 0.0544, 0.3723, 0.3367], ["O", 0.8078, 0.8233, 0.628], ["Si", 0.8847, 0.3442, 0.6755], ["Si", 0.5555, 0.7361, 0.2302], ["O", 0.7003, 0.5841, 0.6906]]}, "run_times": ["r²SCAN and HSE06 on the channel's crystal in our DFT code (4 atoms): 11 s on 16 vCPUs (Intel Xeon).", "melt, quench and vibrations of the glass with PET-MAD, 6 runs (114 atoms): 1,713 to 3,330 s each on 4 vCPUs (AMD EPYC, Intel Xeon).", "r²SCAN relaxation of the glass in our DFT code, 6 runs (114 atoms): 130 to 407 s each on 16 vCPUs (AMD EPYC).", "levels of the glass in our DFT code, once with HSE06 and twice with dielectric-dependent PBE0, 6 runs (114 atoms): 219 to 658 s each on 16 vCPUs (AMD EPYC, Intel Xeon).", "melt and quench of the insulator on the channel with PET-MAD, 10 runs (295 atoms): 896 to 2,031 s each on 16 vCPUs (AMD EPYC, Intel Xeon).", "r²SCAN relaxation of the stack in our DFT code, 10 runs (385 atoms): 502 to 906 s each on 16 vCPUs (Intel Xeon)."]}